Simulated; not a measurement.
{"title": "Selective deposition: Ru(tmm)(CO)₃ [tricarbonyl(trimethylenemethane)ruthenium] on a layer of the inhibitor nPrCOOH [butanoic acid] on amorphous SiO₂ with 4.1 OH per nm²", "layer": {"each_molecule_binds_by": "nPrCOOH + OH* → C₄H₇O₂* + H₂O", "molecules_in_the_full_cell": 5, "molecules_per_nm2": 3.4, "note": "The layer is taken as given here, whether or not it would form and last at a process's temperature."}, "notation": "A star marks what is bound to the surface, and an inhibitor's group is written as its formula in square brackets.", "series": [{"series": "Selective deposition: Ru(tmm)(CO)₃ [tricarbonyl(trimethylenemethane)ruthenium] on a layer of nPrCOOH [butanoic acid] on each surface", "what_changes": "the surface"}, {"series": "Selective deposition: each precursor on a layer of nPrCOOH [butanoic acid] on amorphous SiO₂ with 4.1 OH per nm²", "what_changes": "the precursor"}, {"series": "Selective deposition: Ru(tmm)(CO)₃ [tricarbonyl(trimethylenemethane)ruthenium] on a layer of each inhibitor on amorphous SiO₂ with 4.1 OH per nm²", "what_changes": "the inhibitor"}], "method": {"slab": "The slab was cut from a glass that the learned potential PET-MAD-S 1.6 quenched from the melt, and that r²SCAN+rVV10 relaxed to zero stress. Its lower part is held, and the cut bonds there are capped with H or OH. That potential chose which silanols to condense, and annealed the top, and r²SCAN+rVV10 then chose among several forms. Learned potentials proposed the layer's packing. For this record DFT relaxed all but the 34 held atoms of the slab's 156 (Si₂₉C₂₀H₄₂O₆₅), in a periodic cell of 12.05 by 12.04 Å at 91° (1.45 nm²) that is 32.5 Å high. Those atoms and that height are the full layer's.", "dft": "Plane-wave PAW DFT, with a cutoff of 540 eV (around which the plane waves fade out), the Γ point alone, Gaussian smearing of 0.01 eV and a dipole correction. Each gas is one molecule in a box, at the same cutoff. Structures were converged on r²SCAN+rVV10's own forces, to 0.05 eV/Å, or at worst 0.1, unless a doubt says otherwise, by our optimiser, in which a learned potential only chooses the next point. Each energy is then a single point with a search for lower electronic states, magnetic ones included. The values in HSE06-D3(BJ), optB88-vdW, rev-vdW-DF2 and ωB97M-V are such single points on r²SCAN+rVV10's structures, and not those methods' own minima or saddles.", "search": "The structures were proposed by the potential PET-MAD (PET-MAD-S 1.6, learned from r²SCAN without spin), with D3(BJ) added. For binding, the whole precursor was dropped on the layer from up to 32 starts, and the lowest were briefly annealed with the layer. A reaction's own start counts as bound too, unless the potential's way in to it has a hump that would hinder it. A lower start behind such a hump is noted, or listed as a reaction if it binds by over 1.8 eV. Each search's energies count from the lowest, in DFT, of a few forms of the layer alone, among them any lower one that it had itself made. These reactions were searched, unless a note says otherwise: the sort that is fastest on the clean face and up to two others, at the roomiest places that the layer leaves, and the likeliest of a few sorts of attack on the inhibitor. For each, the precursor was lowered into the layer from up to 32 starts, held with its bonds half made, and annealed. The lowest structures were climbed to saddles, or scanned along those bonds. Where the top was low, the precursor was also drawn back out by stages, to look for a higher point on its way in. DFT then converged the best path's top and its products, but didn't follow the path between them. A saddle has a negative curvature in DFT along the reacting bonds, and may have soft unstable motions besides. Where none was reached, the top is a structure that springs held, without the springs' energy, which can lie above or below the true saddle. Where the way in has a top too, the values are for the one whose free energy at 500 K is estimated to be higher, and each rate takes whichever is higher by its own method and temperature. A second learned potential also annealed some of the best structures, and its structure is used where DFT found that clearly lower. Where that had lowered a saddle much, its products were also relaxed from there, and are given if they're clearly lower. A lower pose or path, or another reaction altogether, may exist.", "states": "All of these are r²SCAN+rVV10's, unless a key names another method. An atom's number is its place in the cell, and a bonded neighbour is any atom within about 1.3 times the sum of the covalent radii, which at a saddle can be a mere contact. Energies count from the surface before the step, with any arriving gas far away. A slab's gap and edges are those of the whole thin slab at its k-points, surface states and underside included, so they aren't the material's own. The dipole is the whole cell's, and is positive where its positive end is on top. The room above a site is the mean distance to the inhibitors' nearest heavy atom from points 1.5, 3 and 4.5 Å above it, each counted up to 6 Å. Positions are those of the precursor and the atoms that hold it, with the vacuum along +z.", "rates": "Rates are by transition-state theory, from each named method's energies on r²SCAN+rVV10's structures, with a value for each temperature. The spread is the range of the methods' logarithms. rev-vdW-DF2 and optB88-vdW are close kin, so their agreement shows little. Gases are ideal, with their translation, rigid rotation, symmetry number and spin. Calculated vibrations are r²SCAN+rVV10's harmonic ones, of the whole molecule and of the surface's light atoms that it engages. A small imaginary one counts as real, and any under 50 cm⁻¹ is raised to that. Estimated vibrations come from a rule of ours, which turns a gas's rigid motions into soft vibrations and is fitted to calculated ones, so their prefactors are only typical ones. On 919 calculated states, most of them outside that fit, it misses the free energy's thermal part by 12% on average (about 13-fold in a rate at 280 °C), and by far more with bulky ligands, so it's shifted to match a like calculated state where there is one. For a bulky precursor that is bonded or reacting on an insulator's layer, that shift instead comes from fits of ours to how tightly its structure is held, made on about 4,000 calculated states. With each face left out in turn, they miss those states' thermal part by 5% on average (about threefold in a rate at 250 °C). They're less sure in the most crowded states, and at a top that is no saddle. Every site is taken to cover 0.2 nm², to match the calculated one, to ignore its neighbours and to trap each molecule that strikes it while it's empty. Desorption follows from that by detailed balance. “At once” marks a constant over kT/h, about 10¹³ s⁻¹, where this theory fails and no spread is given. A reaction's rate is how fast an unreacted site is converted for good, if that were its only reaction. A product can fall back until its by-product leaves, or until a further step uses it up, which is assumed to take a second. Only the time that a site spends unreacted is counted, so a rate can exceed that step's. The rate includes the wait for a molecule, so it can't exceed the collisions, and methods that all reach that limit may still differ on the barrier. Tunnelling, other conformers and a weakly bound molecule's free gliding are left out, so the spread isn't the whole error. These are single steps on an ideal face, and not rates of growth."}, "known_errors": ["This method's transition states missed our check against measurements: r²SCAN+rVV10 put 18 of 19, mostly of small molecules on silicon and metals, lower against the gas than experiments do, and was off by 0.38 eV on average (76% of their mean size, or 3.7 decades in a rate at 250 °C), and rev-vdW-DF2 by 0.30 eV (59%). A second check judged r²SCAN+rVV10's mean errors by pass marks that we fixed beforehand. Its measurements are mostly of small molecules, and its desorptions mostly of weakly bound ones, near 200 K. The 55 free-energy barriers to desorption from metals were 22% off, mostly too high, which passes, but is no better than guessing one value for all (rev-vdW-DF2 was 30% off, mostly too low, and misses). Without Au and Ag r²SCAN+rVV10's error is 32%, which would miss. The 31 on bare oxides and graphite were 18% off, which passes (rev-vdW-DF2 was 29% off, and misses). The 20 prefactors of desorption were 1.5 decades off, mostly too high, which only just passes, but is no better than guessing one value for all. The 16 free-energy barriers to a first reaction on metals were 26% off, mostly too low, which misses (rev-vdW-DF2 was 26% off, mostly too low, and misses). The 14 free-energy barriers to a layer's decomposition on metals were 51% off, mostly too high, which misses, and is no better than guessing one value for all (rev-vdW-DF2 was 50% off, and misses). The worst was four times too high, in a perfect layer that left its fragments no free site, and 3 more layers gave no value. The 10 chances that a precursor reacts at a collision were 4.2 decades off, too high in 8, which misses, and is no better than guessing one value for all (rev-vdW-DF2 was 4.0 decades off, too high in 8, and misses). About half of those references are our estimates from the dose that saturates a face, whereas the calculation is for its best site. The 12 chances that H₂ or CH₄ reacts at a collision with a metal were 1.6 decades off, too high in 12, which passes (rev-vdW-DF2 was 1.0 decades off, too high in 10, and passes). The 43 full layers' densities were 27% off, which misses. On metals the outcome was right for 42 of 43 molecules that react on heating, and 18 of 27 that leave whole, which misses. Another 5 of its slowest cases hadn't ended. No rate was checked for a precursor of Mo, Ru or Hf, on a native oxide, or for any precursor on a layer.", "The layer is one packing in a small periodic cell, on an ideal slab, and a missing molecule repeats in every cell. A real layer has a range of gaps, and boundaries and dirt, and can spread aside to make room. A co-reactant can also change it, as by hydrolysing a silane's remaining ligands. So these numbers don't say whether a real film grows. No barrier in a layer has been checked against a measurement.", "Forty cases on layers were searched again, from another seed and with twice the effort. In r²SCAN+rVV10, 76 bound states moved by 0.06 eV on average (5% of the binding), and three were lower by 0.2 to 0.9 eV. 126 reactions' tops moved by 0.15 eV (13% of their mean distance from the gas's level): 12 were lower by 0.2 to 1.3 eV, and 14 higher by 0.2 to 1.0. So the fastest rate at 250 °C moved over a hundredfold on 17 of 75 faces. Both searches share their potentials and their rules for sites, and can miss the same path.", "Outside the rates, energies are electronic ones, extrapolated to no smearing, with no zero-point, thermal or entropy terms and no spin–orbit coupling. They hold for this slab and coverage, and the slab's size wasn't varied for this case.", "These are calculated steps on ideal slabs, and no forecast of whether or where a film grows, even where the methods agree. A rule that we built on such steps called 22 of 50 published cases of selective deposition rightly (44%), where always saying “no selectivity” gets 25.", "The SiO₂ slab isn't in its lowest form. The values here count from the slab as it was prepared, unless they say otherwise."], "doubts": ["This is one patch of 1.5 nm² of one glass, whose sites differ from each other and from other patches'. It has strained small rings, and hollows about 5 Å deep."], "on_the_full_layer": {"the_layer_alone": {"room_above_the_roomiest_site_Å": 3.4, "gap_eV": {"r²SCAN+rVV10": 4.97, "HSE06-D3(BJ)": 6.39}, "band_edges_from_the_vacuum_eV": {"r²SCAN+rVV10": {"highest_filled": -6.71, "lowest_empty": -1.73}, "HSE06-D3(BJ)": {"highest_filled": -7.61, "lowest_empty": -1.22}}, "dipole_e_Å": -0.02}, "binding": {"value": {"quantity": "adsorption energy of the whole precursor, which is negative where it binds", "eV": {"r²SCAN+rVV10": -0.7, "HSE06-D3(BJ)": -0.69, "optB88-vdW": -0.94, "rev-vdW-DF2": -0.63, "ωB97M-V": -0.75}, "agreement": "The slab's 5 methods with dispersion agree on the sign, and span 0.31 eV, or 44% of r²SCAN+rVV10's value."}, "held_by": "no bond or hydrogen bond, going by distances", "shortest_distances_Å": {"its H to an inhibitor's O": 2.54}, "height_of_its_Ru_above_the_undisturbed_layer's_highest_heavy_atom_Å": -0.6, "bader_charge_of_the_bound_molecule_e": 0.0}, "reactions": [{"sort": "addition of the face's O–H to its tmm ligand and its Ru", "equation": "O–H* + Ru(tmm)(CO)₃ → O–Ru(CO)₃(tmm·H)*", "outcome": "DFT converged a saddle. On the way in between the inhibitors, the potential found no hump that lay above both its own top of the reaction and a level 1.1 eV under the gas.", "doubts": ["Some of these results are doubtful; see the notes after them."], "values": [{"quantity": "energy of the saddle, from the layer and the gas apart", "eV": {"r²SCAN+rVV10": 1.24, "HSE06-D3(BJ)": 1.37, "optB88-vdW": 0.9, "rev-vdW-DF2": 1.35, "ωB97M-V": 1.05}, "agreement": "The slab's 5 methods with dispersion agree on the sign, and span 0.47 eV, or 38% of r²SCAN+rVV10's value."}, {"quantity": "barrier, from the bound precursor to the saddle", "eV": {"r²SCAN+rVV10": 1.93, "HSE06-D3(BJ)": 2.06, "optB88-vdW": 1.83, "rev-vdW-DF2": 1.98, "ωB97M-V": 1.8}, "agreement": "The slab's 5 methods with dispersion span 0.26 eV, or 13% of r²SCAN+rVV10's value."}, {"quantity": "that top less the same reaction's on the clean face, each from its own reactants apart, in its own cell and at its own best site, which needn't be the same one", "eV": {"r²SCAN+rVV10": 1.07, "HSE06-D3(BJ)": 1.26, "optB88-vdW": 1.0, "rev-vdW-DF2": 1.11, "ωB97M-V": 0.92}, "agreement": "The slab's 5 methods with dispersion agree on the sign, and span 0.34 eV, or 32% of r²SCAN+rVV10's value."}, {"quantity": "reaction energy with all the products on the surface, from the layer and the gas apart", "eV": {"r²SCAN+rVV10": 0.78, "HSE06-D3(BJ)": 1.01, "optB88-vdW": 0.45, "rev-vdW-DF2": 0.97, "ωB97M-V": 0.52}, "agreement": "The slab's 5 methods with dispersion agree on the sign, and span 0.56 eV, or 72% of r²SCAN+rVV10's value."}], "states": [{"state": "the reaction's top", "energy_eV": 1.24, "lengths_Å": {"H91–C161": 1.25, "Ru157–O90": 3.49, "O90–H91": 1.59, "Ru157–C161": 2.5}, "height_of_its_Ru_above_the_undisturbed_layer's_highest_heavy_atom_Å": -3.7, "bonded_neighbours_Å": {"O90": "Si72 1.56", "H91": "C161 1.25", "Ru157": "C168 1.85, C170 1.94, C172 1.94, C159 2.10, C158 2.24, C160 2.27, C161 2.50", "C161": "H166 1.09, H167 1.09, H91 1.25, C159 1.48, Ru157 2.50"}, "bader_charges_e": {"O90": -1.53, "H91": 0.27, "Ru157": 0.95, "C161": -0.2}, "gap_eV": {"r²SCAN+rVV10": 2.7, "HSE06-D3(BJ)": 3.87}, "dipole_e_Å": -0.04}, {"state": "the products on the surface", "energy_eV": 0.78, "lengths_Å": {"H91–C161": 1.09, "Ru157–O90": 2.23, "O90–H91": 4.06, "Ru157–C161": 3.33}, "height_of_its_Ru_above_the_undisturbed_layer's_highest_heavy_atom_Å": -4.0, "bonded_neighbours_Å": {"O90": "Si72 1.58, Ru157 2.23", "H91": "C161 1.09", "Ru157": "C168 1.85, C170 1.91, C172 1.94, C158 2.23, C159 2.31, C160 2.38, O90 2.23", "C161": "H166 1.09, H167 1.09, H91 1.09, C159 1.49"}, "bader_charges_e": {"O90": -1.51, "H91": 0.05, "Ru157": 1.05, "C161": 0.03}, "gap_eV": {"r²SCAN+rVV10": 3.24, "HSE06-D3(BJ)": 4.21}, "dipole_e_Å": -0.12}], "notes_on_the_results": {"doubts": ["Its saddle wasn't followed down to the reactants and the products."]}}, {"sort": "loss of its CO to the gas", "equation": "Ru(tmm)(CO)₃ → Ru(tmm)(CO)₂* + CO", "outcome": "DFT converged a saddle. On the way in between the inhibitors, the potential found no hump that lay above both its own top of the reaction and a level 1.1 eV under the gas.", "doubts": ["Some of these results are doubtful; see the notes after them."], "values": [{"quantity": "energy of the saddle, from the layer and the gas apart", "eV": {"r²SCAN+rVV10": 1.29, "HSE06-D3(BJ)": 1.42, "optB88-vdW": 1.0, "rev-vdW-DF2": 1.47, "ωB97M-V": 0.95}, "agreement": "The slab's 5 methods with dispersion agree on the sign, and span 0.52 eV, or 40% of r²SCAN+rVV10's value."}, {"quantity": "barrier, from the bound precursor to the saddle", "eV": {"r²SCAN+rVV10": 1.99, "HSE06-D3(BJ)": 2.1, "optB88-vdW": 1.94, "rev-vdW-DF2": 2.11, "ωB97M-V": 1.71}, "agreement": "The slab's 5 methods with dispersion span 0.40 eV, or 20% of r²SCAN+rVV10's value."}, {"quantity": "that top less the same reaction's on the clean face, each from its own reactants apart, in its own cell and at its own best site, which needn't be the same one", "eV": {"r²SCAN+rVV10": 0.26, "HSE06-D3(BJ)": 0.47, "optB88-vdW": 0.3, "rev-vdW-DF2": 0.38, "ωB97M-V": 0.11}, "agreement": "The slab's 5 methods with dispersion agree on the sign, and span 0.36 eV, or 138% of r²SCAN+rVV10's value."}, {"quantity": "reaction energy with all the products on the surface, from the layer and the gas apart", "eV": {"r²SCAN+rVV10": 1.02, "HSE06-D3(BJ)": 1.14, "optB88-vdW": 0.71, "rev-vdW-DF2": 1.22, "ωB97M-V": 0.62}, "agreement": "The slab's 5 methods with dispersion agree on the sign, and span 0.60 eV, or 59% of r²SCAN+rVV10's value."}, {"quantity": "reaction energy with its last product in the gas, from the layer and the gas apart", "eV": {"r²SCAN+rVV10": 1.23, "HSE06-D3(BJ)": 1.32, "optB88-vdW": 0.99, "rev-vdW-DF2": 1.36, "ωB97M-V": 0.86}, "agreement": "The slab's 5 methods with dispersion agree on the sign, and span 0.50 eV, or 41% of r²SCAN+rVV10's value."}], "states": [{"state": "the reaction's top", "energy_eV": 1.29, "lengths_Å": {"Ru157–O73": 2.97, "Ru157–C168": 3.09}, "height_of_its_Ru_above_the_undisturbed_layer's_highest_heavy_atom_Å": -2.9, "bonded_neighbours_Å": {"O73": "Si75 1.62, Si67 1.63", "Ru157": "C170 1.88, C172 1.88, C159 2.07, C161 2.12, C158 2.26, C160 2.28", "C168": "O169 1.13"}, "bader_charges_e": {"O73": -1.67, "Ru157": 0.85, "C168": 1.18}, "gap_eV": {"r²SCAN+rVV10": 2.98, "HSE06-D3(BJ)": 3.89}, "dipole_e_Å": 0.06}, {"state": "the products on the surface", "energy_eV": 1.02, "lengths_Å": {"Ru157–O73": 2.49, "Ru157–C168": 4.78}, "height_of_its_Ru_above_the_undisturbed_layer's_highest_heavy_atom_Å": -3.3, "bonded_neighbours_Å": {"O73": "Si75 1.63, Si67 1.65", "Ru157": "C172 1.87, C170 1.88, C159 2.07, C161 2.14, C160 2.25, C158 2.28", "C168": "O169 1.13"}, "bader_charges_e": {"O73": -1.65, "Ru157": 0.87, "C168": 1.22}, "gap_eV": {"r²SCAN+rVV10": 3.5, "HSE06-D3(BJ)": 4.4}, "dipole_e_Å": -0.07}, {"state": "the surface without what leaves", "energy_eV": 1.23, "lengths_Å": {"Ru157–O73": 2.48}, "height_of_its_Ru_above_the_undisturbed_layer's_highest_heavy_atom_Å": -3.3, "bonded_neighbours_Å": {"O73": "Si75 1.64, Si67 1.65", "Ru157": "C172 1.87, C170 1.88, C159 2.07, C161 2.14, C160 2.25, C158 2.28"}, "bader_charges_e": {"O73": -1.65, "Ru157": 0.87}, "gap_eV": {"r²SCAN+rVV10": 3.5, "HSE06-D3(BJ)": 4.4}, "dipole_e_Å": -0.07}], "positions_Å": {"the reaction's top": "Si67 3.35 10.30 13.95; O73 2.30 9.49 14.91; Si75 1.14 8.50 14.36; Ru157 2.88 9.04 17.79; C158 3.71 11.00 18.57; C159 4.09 9.82 19.27; C160 4.99 8.93 18.63; C161 2.98 9.14 19.91; H162 2.96 11.65 19.00; H163 4.41 11.45 17.88; H164 5.23 8.00 19.13; H165 5.74 9.35 17.98; H166 3.17 8.19 20.39; H167 2.19 9.73 20.36; C168 4.83 7.98 15.63; O169 5.95 8.10 15.58; C170 1.09 9.59 17.67; O171 -0.01 9.95 17.75; C172 2.62 7.18 17.57; O173 2.53 6.04 17.49"}, "notes_on_the_results": {"doubts": ["Its saddle wasn't followed down to the reactants and the products."]}}, {"sort": "an attack at a lone pair of the inhibitor's O", "equation": "[C₄H₇O₂]* + Ru(tmm)(CO)₃ → [C₄H₇O₂]Ru(tmm)(CO)₂* + CO", "outcome": "DFT converged a saddle. On the way in between the inhibitors, the potential found no hump that lay above both its own top of the reaction and a level 1.1 eV under the gas.", "doubts": ["Some of these results are doubtful; see the notes after them."], "values": [{"quantity": "energy of the saddle, from the layer and the gas apart", "eV": {"r²SCAN+rVV10": 1.35, "HSE06-D3(BJ)": 1.32, "optB88-vdW": 1.0, "rev-vdW-DF2": 1.41, "ωB97M-V": 1.11}, "agreement": "The slab's 5 methods with dispersion agree on the sign, and span 0.41 eV, or 30% of r²SCAN+rVV10's value."}, {"quantity": "barrier, from the bound precursor to the saddle", "eV": {"r²SCAN+rVV10": 2.05, "HSE06-D3(BJ)": 2.01, "optB88-vdW": 1.94, "rev-vdW-DF2": 2.04, "ωB97M-V": 1.86}, "agreement": "The slab's 5 methods with dispersion span 0.19 eV, or 9% of r²SCAN+rVV10's value."}, {"quantity": "reaction energy with all the products on the surface, from the layer and the gas apart", "eV": {"r²SCAN+rVV10": 0.88, "HSE06-D3(BJ)": 0.85, "optB88-vdW": 0.57, "rev-vdW-DF2": 1.0, "ωB97M-V": 0.53}, "agreement": "The slab's 5 methods with dispersion agree on the sign, and span 0.47 eV, or 53% of r²SCAN+rVV10's value."}, {"quantity": "reaction energy with its last product in the gas, from the layer and the gas apart", "eV": {"r²SCAN+rVV10": 1.09, "HSE06-D3(BJ)": 1.06, "optB88-vdW": 0.85, "rev-vdW-DF2": 1.18, "ωB97M-V": 0.78}, "agreement": "The slab's 5 methods with dispersion agree on the sign, and span 0.40 eV, or 37% of r²SCAN+rVV10's value."}], "states": [{"state": "the reaction's top", "energy_eV": 1.35, "lengths_Å": {"Ru157–O110": 2.63, "Ru157–C168": 2.8}, "height_of_its_Ru_above_the_undisturbed_layer's_highest_heavy_atom_Å": -1.3, "bonded_neighbours_Å": {"O110": "C108 1.21", "Ru157": "C172 1.88, C170 1.88, C159 2.07, C161 2.13, C160 2.26, C158 2.31", "C168": "O169 1.13"}, "bader_charges_e": {"O110": -1.22, "Ru157": 0.9, "C168": 1.17}, "gap_eV": {"r²SCAN+rVV10": 3.06, "HSE06-D3(BJ)": 3.99}, "dipole_e_Å": -0.49}, {"state": "the products on the surface", "energy_eV": 0.88, "lengths_Å": {"Ru157–O110": 2.21, "Ru157–C168": 3.95}, "height_of_its_Ru_above_the_undisturbed_layer's_highest_heavy_atom_Å": -1.6, "bonded_neighbours_Å": {"O110": "C108 1.22, Ru157 2.21", "Ru157": "C172 1.88, C170 1.88, C159 2.06, C161 2.15, C160 2.24, C158 2.27, O110 2.21", "C168": "O169 1.13"}, "bader_charges_e": {"O110": -1.21, "Ru157": 0.93, "C168": 1.22}, "gap_eV": {"r²SCAN+rVV10": 3.25, "HSE06-D3(BJ)": 4.27}, "dipole_e_Å": -0.59}, {"state": "the surface without what leaves", "energy_eV": 1.09, "lengths_Å": {"Ru157–O110": 2.22}, "height_of_its_Ru_above_the_undisturbed_layer's_highest_heavy_atom_Å": -1.6, "bonded_neighbours_Å": {"O110": "C108 1.22, Ru157 2.22", "Ru157": "C172 1.87, C170 1.88, C159 2.07, C161 2.15, C160 2.25, C158 2.26, O110 2.22"}, "bader_charges_e": {"O110": -1.21, "Ru157": 0.93}, "gap_eV": {"r²SCAN+rVV10": 3.17, "HSE06-D3(BJ)": 4.19}, "dipole_e_Å": -0.58}], "notes_on_the_results": {"doubts": ["Its saddle wasn't followed down to the reactants and the products."]}}], "rates": {"celsius": [150, 250, 350], "gas_pressure_Pa": 10, "log10_collisions_with_a_site_per_second": [4.2, 4.2, 4.1], "the_whole_molecule": {"vibrations": "estimated", "entropy_of_adsorption_J_per_mol_K_at_250_C_and_1_bar": -184, "desorption": {"log10_prefactor_per_second_at_250_C": 17.6, "arrhenius_activation_energy_eV_at_250_C": {"r²SCAN+rVV10": 0.58, "rev-vdW-DF2": 0.52, "optB88-vdW": 0.82, "HSE06-D3(BJ)": 0.57, "ωB97M-V": 0.64}, "log10_rate_constant_per_second": {"r²SCAN+rVV10": [10.6, 11.9, 12.8], "rev-vdW-DF2": [11.3, 12.5, "at once"], "optB88-vdW": [7.7, 9.6, 10.9], "HSE06-D3(BJ)": [10.7, 12.0, 12.9], "ωB97M-V": [9.9, 11.4, 12.4], "spread": [3.6, 2.9, null]}}, "log10_share_of_sites_taken_if_it_did_not_react": {"r²SCAN+rVV10": [-6.4, -7.8, -8.7], "rev-vdW-DF2": [-7.1, -8.4, -9.2], "optB88-vdW": [-3.5, -5.5, -6.7], "HSE06-D3(BJ)": [-6.5, -7.9, -8.8], "ωB97M-V": [-5.7, -7.2, -8.2], "spread": [3.6, 2.9, 2.5]}}, "reactions": [{"equation": "O–H* + Ru(tmm)(CO)₃ → O–Ru(CO)₃(tmm·H)*", "note": "By r²SCAN+rVV10 at 150 °C its product mostly falls back, so its rate rests on the assumed further step, and would be higher if that is quicker.", "vibrations": "estimated", "over_its_transition_state_from_the_bound_molecule": {"log10_prefactor_per_second_at_250_C": 12.1, "log10_rate_constant_per_second": {"r²SCAN+rVV10": [-9.8, -5.7, -2.8], "rev-vdW-DF2": [-10.4, -6.1, -3.2], "optB88-vdW": [-8.6, -4.7, -2.0], "HSE06-D3(BJ)": [-11.3, -6.9, -3.8], "ωB97M-V": [-8.3, -4.4, -1.8], "spread": [3.0, 2.5, 2.0]}}, "log10_rate_per_site_per_second_if_it_were_the_only_reaction": {"r²SCAN+rVV10": [-25.3, -23.3, -21.9], "rev-vdW-DF2": [-27.5, -25.1, -23.5], "optB88-vdW": [-21.4, -20.1, -19.3], "HSE06-D3(BJ)": [-28.0, -25.5, -23.8], "ωB97M-V": [-22.2, -20.8, -19.8], "spread": [6.6, 5.4, 4.5]}}, {"equation": "Ru(tmm)(CO)₃ → Ru(tmm)(CO)₂* + CO", "vibrations": "estimated", "over_its_transition_state_from_the_bound_molecule": {"log10_prefactor_per_second_at_250_C": 12.9, "arrhenius_activation_energy_eV_at_250_C": {"r²SCAN+rVV10": 1.96, "rev-vdW-DF2": 2.08, "optB88-vdW": 1.91, "HSE06-D3(BJ)": 2.07, "ωB97M-V": 1.68}, "log10_rate_constant_per_second": {"r²SCAN+rVV10": [-10.4, -6.0, -3.0], "rev-vdW-DF2": [-11.9, -7.1, -3.9], "optB88-vdW": [-9.9, -5.6, -2.6], "HSE06-D3(BJ)": [-11.8, -7.1, -3.9], "ωB97M-V": [-7.1, -3.3, -0.7], "spread": [4.8, 3.8, 3.2]}}, "log10_reverse_rate_constant_per_second": {"r²SCAN+rVV10": [7.5, 8.3, 8.8], "rev-vdW-DF2": [7.8, 8.4, 8.9], "optB88-vdW": [7.3, 8.1, 8.6], "HSE06-D3(BJ)": [7.5, 8.2, 8.7], "ωB97M-V": [6.9, 7.7, 8.3], "spread": [0.9, 0.7, 0.6]}, "desorption_of_its_by_product": {"log10_prefactor_per_second_at_250_C": 14.0, "arrhenius_activation_energy_eV_at_250_C": {"r²SCAN+rVV10": 0.18, "rev-vdW-DF2": 0.11, "optB88-vdW": 0.25, "HSE06-D3(BJ)": 0.15, "ωB97M-V": 0.21}, "log10_rate_constant_per_second": {"r²SCAN+rVV10": [11.8, 12.3, 12.5], "rev-vdW-DF2": [12.6, 12.9, 13.0], "optB88-vdW": [11.0, 11.6, 11.9], "HSE06-D3(BJ)": [12.1, 12.5, 12.7], "ωB97M-V": [11.5, 12.0, 12.3], "spread": [1.6, 1.3, 1.1]}}, "log10_chance_that_a_colliding_molecule_reacts_before_it_leaves": {"r²SCAN+rVV10": [-21.0, -17.9, -15.8], "rev-vdW-DF2": [-23.2, -19.7, -17.3], "optB88-vdW": [-17.6, -15.2, -13.5], "HSE06-D3(BJ)": [-22.5, -19.2, -16.8], "ωB97M-V": [-17.0, -14.7, -13.1], "spread": [6.2, 5.0, 4.2]}, "log10_rate_per_site_per_second_if_it_were_the_only_reaction": {"r²SCAN+rVV10": [-16.8, -13.8, -11.7], "rev-vdW-DF2": [-19.0, -15.5, -13.1], "optB88-vdW": [-13.4, -11.0, -9.3], "HSE06-D3(BJ)": [-18.3, -15.0, -12.7], "ωB97M-V": [-12.8, -10.5, -8.9], "spread": [6.2, 5.0, 4.2]}}, {"equation": "[C₄H₇O₂]* + Ru(tmm)(CO)₃ → [C₄H₇O₂]Ru(tmm)(CO)₂* + CO, where the inhibitor's group is in square brackets", "vibrations": "estimated", "over_its_transition_state_from_the_bound_molecule": {"log10_prefactor_per_second_at_250_C": 13.4, "arrhenius_activation_energy_eV_at_250_C": {"r²SCAN+rVV10": 2.02, "rev-vdW-DF2": 2.01, "optB88-vdW": 1.91, "HSE06-D3(BJ)": 1.98, "ωB97M-V": 1.83}, "log10_rate_constant_per_second": {"r²SCAN+rVV10": [-10.6, -6.0, -2.9], "rev-vdW-DF2": [-10.6, -6.0, -2.9], "optB88-vdW": [-9.3, -5.0, -2.0], "HSE06-D3(BJ)": [-10.1, -5.6, -2.6], "ωB97M-V": [-8.4, -4.2, -1.4], "spread": [2.2, 1.8, 1.5]}}, "log10_reverse_rate_constant_per_second": {"r²SCAN+rVV10": [6.9, 7.9, 8.6], "rev-vdW-DF2": [7.7, 8.6, 9.2], "optB88-vdW": [7.4, 8.3, 9.0], "HSE06-D3(BJ)": [7.0, 8.0, 8.7], "ωB97M-V": [5.7, 7.0, 7.8], "spread": [2.0, 1.6, 1.4]}, "desorption_of_its_by_product": {"log10_rate_constant_per_second": {"r²SCAN+rVV10": ["at once", "at once", "at once"], "rev-vdW-DF2": ["at once", "at once", "at once"], "optB88-vdW": [12.9, "at once", "at once"], "HSE06-D3(BJ)": ["at once", "at once", "at once"], "ωB97M-V": ["at once", "at once", "at once"]}}, "log10_chance_that_a_colliding_molecule_reacts_before_it_leaves": {"r²SCAN+rVV10": [-21.2, -18.0, -15.7], "rev-vdW-DF2": [-21.9, -18.5, -16.2], "optB88-vdW": [-17.0, -14.6, -12.9], "HSE06-D3(BJ)": [-20.8, -17.7, -15.5], "ωB97M-V": [-18.3, -15.6, -13.7], "spread": [4.9, 3.9, 3.3]}, "log10_rate_per_site_per_second_if_it_were_the_only_reaction": {"r²SCAN+rVV10": [-17.0, -13.8, -11.6], "rev-vdW-DF2": [-17.7, -14.4, -12.1], "optB88-vdW": [-12.8, -10.4, -8.8], "HSE06-D3(BJ)": [-16.6, -13.5, -11.3], "ωB97M-V": [-14.1, -11.4, -9.6], "spread": [4.9, 4.0, 3.3]}}]}}, "on_the_layer_with_one_molecule_missing": {"the_layer_alone": {"room_above_the_roomiest_site_Å": 3.6, "gap_eV": {"r²SCAN+rVV10": 4.82, "HSE06-D3(BJ)": 6.23}, "band_edges_from_the_vacuum_eV": {"r²SCAN+rVV10": {"highest_filled": -6.58, "lowest_empty": -1.76}, "HSE06-D3(BJ)": {"highest_filled": -7.49, "lowest_empty": -1.26}}, "dipole_e_Å": 0.1}, "binding": {"value": {"quantity": "adsorption energy of the whole precursor, which is negative where it binds", "eV": {"r²SCAN+rVV10": -0.63, "HSE06-D3(BJ)": -0.62, "optB88-vdW": -0.8, "rev-vdW-DF2": -0.54, "ωB97M-V": -0.66}, "agreement": "The slab's 5 methods with dispersion agree on the sign, and span 0.26 eV, or 41% of r²SCAN+rVV10's value."}, "held_by": "no bond or hydrogen bond, going by distances", "shortest_distances_Å": {"its O to an inhibitor's H": 2.55}, "height_of_its_Ru_above_the_undisturbed_layer's_highest_heavy_atom_Å": -0.5, "bader_charge_of_the_bound_molecule_e": 0.0}, "reactions": [{"sort": "addition of the face's O–H to its tmm ligand and its Ru", "equation": "O–H* + Ru(tmm)(CO)₃ → O–Ru(CO)₃(tmm·H)*"}, {"sort": "loss of its CO to the gas", "equation": "Ru(tmm)(CO)₃ → Ru(tmm)(CO)₂* + CO", "outcome": "DFT converged a saddle. On the way in between the inhibitors, the potential found no hump that lay above both its own top of the reaction and a level 1.1 eV under the gas.", "doubts": ["Some of these results are doubtful; see the notes after them."], "values": [{"quantity": "energy of the saddle, from the layer and the gas apart", "eV": {"r²SCAN+rVV10": 1.1, "HSE06-D3(BJ)": 1.07, "optB88-vdW": 0.76, "rev-vdW-DF2": 1.14, "ωB97M-V": 0.87}, "agreement": "The slab's 5 methods with dispersion agree on the sign, and span 0.38 eV, or 35% of r²SCAN+rVV10's value."}, {"quantity": "barrier, from the bound precursor to the saddle", "eV": {"r²SCAN+rVV10": 1.73, "HSE06-D3(BJ)": 1.69, "optB88-vdW": 1.56, "rev-vdW-DF2": 1.69, "ωB97M-V": 1.53}, "agreement": "The slab's 5 methods with dispersion span 0.20 eV, or 12% of r²SCAN+rVV10's value."}, {"quantity": "that top less the same reaction's on the clean face, each from its own reactants apart, in its own cell and at its own best site, which needn't be the same one", "eV": {"r²SCAN+rVV10": 0.07, "HSE06-D3(BJ)": 0.13, "optB88-vdW": 0.05, "rev-vdW-DF2": 0.06, "ωB97M-V": 0.03}, "agreement": "The slab's 5 methods with dispersion agree on the sign, and span 0.10 eV, about a value near zero."}, {"quantity": "reaction energy with all the products on the surface, from the layer and the gas apart", "eV": {"r²SCAN+rVV10": 0.85, "HSE06-D3(BJ)": 0.8, "optB88-vdW": 0.56, "rev-vdW-DF2": 0.94, "ωB97M-V": 0.5}, "agreement": "The slab's 5 methods with dispersion agree on the sign, and span 0.44 eV, or 52% of r²SCAN+rVV10's value."}, {"quantity": "reaction energy with its last product in the gas, from the layer and the gas apart", "eV": {"r²SCAN+rVV10": 0.99, "HSE06-D3(BJ)": 0.94, "optB88-vdW": 0.75, "rev-vdW-DF2": 1.06, "ωB97M-V": 0.64}, "agreement": "The slab's 5 methods with dispersion agree on the sign, and span 0.42 eV, or 42% of r²SCAN+rVV10's value."}], "states": [{"state": "the reaction's top", "energy_eV": 1.1, "lengths_Å": {"Ru146–O92": 2.83, "Ru146–C157": 2.9}, "height_of_its_Ru_above_the_undisturbed_layer's_highest_heavy_atom_Å": -1.8, "bonded_neighbours_Å": {"O92": "H93 0.97, Si74 1.62", "Ru146": "C161 1.87, C159 1.89, C148 2.07, C150 2.12, C149 2.26, C147 2.30", "C157": "O158 1.13"}, "bader_charges_e": {"O92": -1.47, "Ru146": 0.87, "C157": 1.16}, "gap_eV": {"r²SCAN+rVV10": 3.04, "HSE06-D3(BJ)": 3.91}, "dipole_e_Å": -0.19}, {"state": "the products on the surface", "energy_eV": 0.85, "lengths_Å": {"Ru146–O92": 2.38, "Ru146–C157": 5.4}, "height_of_its_Ru_above_the_undisturbed_layer's_highest_heavy_atom_Å": -2.2, "bonded_neighbours_Å": {"O92": "H93 0.97, Si74 1.63, Ru146 2.38", "Ru146": "C161 1.87, C159 1.89, C148 2.06, C150 2.14, C147 2.24, C149 2.26, O92 2.38", "C157": "O158 1.13"}, "bader_charges_e": {"O92": -1.45, "Ru146": 0.89, "C157": 1.21}, "gap_eV": {"r²SCAN+rVV10": 3.58, "HSE06-D3(BJ)": 4.56}, "dipole_e_Å": -0.37}, {"state": "the surface without what leaves", "energy_eV": 0.99, "lengths_Å": {"Ru146–O92": 2.38}, "height_of_its_Ru_above_the_undisturbed_layer's_highest_heavy_atom_Å": -2.2, "bonded_neighbours_Å": {"O92": "H93 0.97, Si74 1.64, Ru146 2.38", "Ru146": "C161 1.87, C159 1.89, C148 2.06, C150 2.14, C147 2.24, C149 2.26, O92 2.38"}, "bader_charges_e": {"O92": -1.45, "Ru146": 0.89}, "gap_eV": {"r²SCAN+rVV10": 3.61, "HSE06-D3(BJ)": 4.58}, "dipole_e_Å": -0.31}], "notes_on_the_results": {"doubts": ["Its saddle wasn't followed down to the reactants and the products."]}}, {"sort": "an attack at a lone pair of the inhibitor's O", "equation": "[C₄H₇O₂]* + Ru(tmm)(CO)₃ → [C₄H₇O₂]Ru(tmm)(CO)₂* + CO"}], "rates": {"celsius": [150, 250, 350], "gas_pressure_Pa": 10, "log10_collisions_with_a_site_per_second": [4.2, 4.2, 4.1], "the_whole_molecule": {"vibrations": "estimated", "entropy_of_adsorption_J_per_mol_K_at_250_C_and_1_bar": -184, "desorption": {"log10_prefactor_per_second_at_250_C": 17.6, "arrhenius_activation_energy_eV_at_250_C": {"r²SCAN+rVV10": 0.51, "optB88-vdW": 0.69, "HSE06-D3(BJ)": 0.51, "ωB97M-V": 0.55}, "log10_rate_constant_per_second": {"r²SCAN+rVV10": [11.4, 12.6, "at once"], "rev-vdW-DF2": [12.4, "at once", "at once"], "optB88-vdW": [9.3, 10.9, 12.0], "HSE06-D3(BJ)": [11.5, 12.7, "at once"], "ωB97M-V": [11.0, 12.3, "at once"], "spread": [3.1, null, null]}}, "log10_share_of_sites_taken_if_it_did_not_react": {"r²SCAN+rVV10": [-7.2, -8.5, -9.3], "rev-vdW-DF2": [-8.2, -9.2, -9.9], "optB88-vdW": [-5.1, -6.8, -7.8], "HSE06-D3(BJ)": [-7.3, -8.5, -9.3], "ωB97M-V": [-6.8, -8.1, -9.0], "spread": [3.1, 2.4, 2.1]}}, "reactions": [{"equation": "O–H* + Ru(tmm)(CO)₃ → O–Ru(CO)₃(tmm·H)*"}, {"equation": "Ru(tmm)(CO)₃ → Ru(tmm)(CO)₂* + CO", "vibrations": "estimated", "over_its_transition_state_from_the_bound_molecule": {"log10_prefactor_per_second_at_250_C": 13.2, "log10_rate_constant_per_second": {"r²SCAN+rVV10": [-7.0, -3.2, -0.5], "rev-vdW-DF2": [-6.6, -2.8, -0.2], "optB88-vdW": [-5.0, -1.5, 0.9], "HSE06-D3(BJ)": [-6.6, -2.8, -0.2], "ωB97M-V": [-4.7, -1.3, 1.1], "spread": [2.3, 1.9, 1.6]}}, "log10_rate_per_site_per_second_if_it_were_the_only_reaction": {"r²SCAN+rVV10": [-14.2, -11.6, -9.8], "rev-vdW-DF2": [-14.7, -12.0, -10.1], "optB88-vdW": [-10.1, -8.3, -7.0], "HSE06-D3(BJ)": [-13.9, -11.3, -9.6], "ωB97M-V": [-11.5, -9.4, -7.9], "spread": [4.6, 3.7, 3.1]}}, {"equation": "[C₄H₇O₂]* + Ru(tmm)(CO)₃ → [C₄H₇O₂]Ru(tmm)(CO)₂* + CO, where the inhibitor's group is in square brackets", "vibrations": "estimated", "over_its_transition_state_from_the_bound_molecule": {"log10_prefactor_per_second_at_250_C": 13.4, "log10_rate_constant_per_second": {"r²SCAN+rVV10": [-6.9, -3.0, -0.4], "rev-vdW-DF2": [-6.2, -2.4, 0.1], "optB88-vdW": [-5.9, -2.2, 0.3], "HSE06-D3(BJ)": [-6.8, -2.9, -0.3], "ωB97M-V": [-5.5, -1.9, 0.5], "spread": [1.4, 1.1, 0.9]}}, "log10_rate_per_site_per_second_if_it_were_the_only_reaction": {"r²SCAN+rVV10": [-14.1, -11.5, -9.7], "rev-vdW-DF2": [-14.3, -11.7, -9.8], "optB88-vdW": [-11.0, -9.0, -7.5], "HSE06-D3(BJ)": [-14.1, -11.4, -9.6], "ωB97M-V": [-12.4, -10.1, -8.5], "spread": [3.3, 2.7, 2.3]}}]}}, "run_times": ["annealing of the layer with the learned potential PET-MAD and D3(BJ), 2 runs (145 to 156 atoms): 395 to 523 s each on 16 vCPUs (AMD EPYC, Intel Xeon).", "search for the precursor's poses on the layer with the learned potential PET-MAD and D3(BJ), 2 runs (162 to 173 atoms): 1,074 to 1,301 s each on 16 vCPUs (Intel Xeon).", "search for the precursor's reaction in the layer with the learned potential PET-MAD and D3(BJ), 6 runs (162 to 173 atoms): 3,203 to 4,814 s each on 16 vCPUs (AMD EPYC, Intel Xeon).", "r²SCAN+rVV10 relaxation of a molecule in the DFT code, with the learned potential PET-MAD choosing the steps, 2 runs (2 to 17 atoms): 14 to 42 s each on 8 vCPUs (AMD EPYC).", "r²SCAN+rVV10 single point of a molecule in the DFT code, with a search for lower electronic states, 2 runs (2 to 17 atoms): 18 to 45 s each on 8 vCPUs (AMD EPYC).", "r²SCAN+rVV10 relaxation, with the learned potential PET-MAD choosing the steps, 32 runs (145 to 173 atoms): 31 to 312 s each on 16 vCPUs (AMD EPYC, Intel Xeon).", "anneals by molecular dynamics, and relaxations with a learned potential, and not DFT, 10 runs (162 to 173 atoms): 139 to 182 s each on one shared H100.", "r²SCAN+rVV10 single point, with a search for lower electronic states, 24 runs (145 to 173 atoms): 57 to 553 s each on 16 vCPUs (AMD EPYC, Intel Xeon).", "r²SCAN+rVV10 search for a saddle in the DFT code, with the learned potential PET-MAD choosing the steps, 11 runs (162 to 173 atoms): 95 to 1,081 s each on 16 vCPUs (AMD EPYC, Intel Xeon).", "rev-vdW-DF2 single point, with a search for lower electronic states, 6 runs (145 to 173 atoms): 42 to 126 s each on 16 vCPUs (AMD EPYC, Intel Xeon).", "optB88-vdW single point, with a search for lower electronic states, 6 runs (145 to 173 atoms): 49 to 153 s each on 16 vCPUs (AMD EPYC, Intel Xeon).", "HSE06-D3(BJ) single point, with a search for lower electronic states, 6 runs (145 to 173 atoms): 188 to 542 s each on 16 vCPUs (AMD EPYC, Intel Xeon).", "ωB97M-V single point, with a search for lower electronic states, 4 runs (145 to 156 atoms): 487 to 1,603 s each on 16 vCPUs (AMD EPYC, Intel Xeon).", "rev-vdW-DF2 single point of a molecule in the DFT code, with a search for lower electronic states, 2 runs (2 to 17 atoms): 12 to 36 s each on 8 vCPUs (AMD EPYC).", "optB88-vdW single point of a molecule in the DFT code, with a search for lower electronic states, 2 runs (2 to 17 atoms): 10 to 38 s each on 8 vCPUs (AMD EPYC).", "HSE06-D3(BJ) single point of a molecule in the DFT code, with a search for lower electronic states (17 atoms): 16 s on one H200.", "ωB97M-V single point of a molecule in the DFT code, with a search for lower electronic states (17 atoms): 24 s on one H200.", "HSE06-D3(BJ) single point of a molecule in the DFT code, with a search for lower electronic states (2 atoms): 11 s on 8 vCPUs (AMD EPYC).", "ωB97M-V single point of a molecule in the DFT code, with a search for lower electronic states (2 atoms): 28 s on 8 vCPUs (AMD EPYC).", "rev-vdW-DF2 single points on 9 structures in the DFT code, with a search for lower electronic states, 2 runs (162 to 173 atoms): 1,214 to 2,356 s each on 16 vCPUs (Intel Xeon).", "optB88-vdW single points on 9 structures in the DFT code, with a search for lower electronic states, 2 runs (162 to 173 atoms): 571 to 1,214 s each on 16 vCPUs (AMD EPYC, Intel Xeon).", "HSE06-D3(BJ) single points on 9 structures in the DFT code, with a search for lower electronic states, 2 runs (162 to 173 atoms): 2,078 to 5,180 s each on 16 vCPUs (AMD EPYC, Intel Xeon).", "a run of the DFT code that needed more memory, 4 runs (162 to 173 atoms): 582 to 5,717 s each on 16 vCPUs (AMD EPYC, Intel Xeon).", "ωB97M-V single points on 9 structures in the DFT code, with a search for lower electronic states, 2 runs (162 to 173 atoms): 10,220 to 10,723 s each on 32 vCPUs (Intel Xeon).", "r²SCAN+rVV10 force constants by finite differences in the DFT code, 3 runs (145 to 162 atoms): 222 to 757 s each on 16 vCPUs (AMD EPYC, Intel Xeon).", "r²SCAN+rVV10 force constants by finite differences in the DFT code (17 atoms): 810 s on 8 vCPUs (AMD EPYC).", "ωB97M-V single point, with a search for lower electronic states, 2 runs (171 to 173 atoms): 712 to 1,696 s each on 32 vCPUs (AMD EPYC, Intel Xeon)."]}